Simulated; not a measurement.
{"formula": "Sr2MgAg3", "space_group": "Fmmm", "property": "optical response and colour of a metal", "method": {"name": "r²SCAN", "program": "dft", "known_error": "In our tests on 21 metals, its reflectance near 633 nm missed the measured one by 4 percentage points in the median, but by 19 to 28 in copper, TiN and AuAl₂, and in an earlier test by 38 in VN."}, "notes": ["The spectrum is that of independent particles, without local fields or spin–orbit coupling. The free electrons' damping isn't calculated, but taken as 0.1 eV. The transitions between bands are smeared by 0.1 eV, and their lifetimes, which would smooth peaks and dips, are left out.", "A reflectance is a flat surface's at normal incidence, and the colour is that of its mirror reflection in daylight. They and ε are means over polarisations. The film is free-standing and has that mean ε, and the sunlight is AM1.5G. The sphere is far smaller than the wavelength, and a value for a range is a mean over photon energy.", "r²SCAN puts the filled d bands of Ag too high, so any transitions from them begin too low, in a true metal by some tenths of an eV.", "The lowest plasmon is taken as the first energy at which ε₁ rises through zero with an ε₂ under 2, or under 5 if that zero is sharp. The strongest peak of energy loss can lie far higher."], "structure": {"cell": {"a": 8.451, "b": 9.63, "c": 16.517}, "sites": [["Sr", "8f", 0.25, 0.25, 0.25], ["Sr", "8g", 0.243, 0, 0], ["Mg", "8i", 0, 0, 0.3334], ["Ag", "8i", 0, 0, 0.1675], ["Ag", "16m", 0, 0.247, 0.4157]], "relaxed_in": "r²SCAN", "starting_structure": "a calculated one from the Alexandria database"}, "values": {"unscreened_plasma_energy_of_free_electrons_eV": 5.04, "least_unscreened_plasma_energy_over_polarisations_eV": 4.27, "polarisation_of_plasmon_and_onset": "along c", "lowest_plasmon_eV": 4.21, "interband_onset_eV": null, "width_of_clear_window_above_plasmon_eV": 0.0, "reflectance_percent": {"450 nm": 69, "550 nm": 74, "633 nm": 70, "650 nm": 69}, "permittivity_at_633_nm": {"ε1": -12, "ε2": 11}, "interband_ε2": {"0.5 eV": 37, "0.75 eV": 15, "1 eV": 13, "1.25 eV": 20, "1.5 eV": 15, "2 eV": 10, "3 eV": 3.2, "5 eV": 2.8}, "plasmonic_quality_−ε1/ε2_at_633_nm": 1.1, "colour_CIELAB": {"L*": 88, "a*": -2, "b*": 4, "C*": 4}, "sunlight_absorbed_by_an_opaque_piece_percent": 28, "daylight_through_a_10_nm_film_percent": 44, "width_of_hyperbolic_range_eV": 0.0, "absorption_of_a_small_sphere_in_water_um2_per_um3": {"400 to 700 nm": 34, "700 to 1350 nm": 7.1}, "mean_interband_ε2_from_800_to_2500_nm": 18}, "ground_state": {"method": "r²SCAN", "program": "dft", "energy_above_hull_meV_per_atom": 62, "magnetic_order": "none"}, "notes_on_the_results": {"notes": ["The free electrons' plasma energy is 5.04 eV (4.3 along a, 5.3 along b and 5.4 along c). The plasmon is given for light polarised along c, where the crystal conducts best. With the transitions between bands, the lowest plasmon lies at 4.21 eV, where that polarisation's ε₁ rises through zero and ε₂, with the free electrons' part, is 1.2. By axis, the lowest plasmons are: none under 8 eV (a zero at 1.50 eV is too damped) along a, 4.18 eV along b and 4.21 eV along c.", "Up to 8 eV, the mean ε₂ of the transitions between bands has local peaks of 21 at 1.3 eV and 2.9 at 5.2 eV. For light polarised along c, the ε₂ of the transitions between bands is already over 1 at 0.3 eV, the lowest energy that is looked at, so no onset is given. It is over 1 at the plasmon, so no clear window, in which it would stay under 1, opens there.", "At 633 nm, by axis, ε is −3.3 + 14i along a, −16 + 9.1i along b and −16 + 11i along c. Depending on the polarisation, it reflects 53% along a, 80% along b and 78% along c, a contrast of 27 points.", "Between 0.5 and 5 eV, a small sphere of it in water absorbs with its most prominent peak at 3.37 eV, where its cross-section for each volume is 187 μm² per μm³ and ε is −3.2 + 1.4i for the polarisation that absorbs most. The sphere's plasmon needs ε₁ near −3.5 and a small ε₂.", "From 5.14 eV to 6.19 eV, ε₁ is negative for one polarisation and positive for another, and that is the widest of several such stretches. But to count as hyperbolic it has to be larger in size than ε₂ in both, and no such range is 0.05 eV wide. Within that stretch it comes nearest at 5.79 eV, where ε is 0.42 + 3.1i along a, −0.32 + 2.6i along b and −0.35 + 2.6i along c."]}, "run_times": {"this_property": ["r²SCAN single point with independent-particle optics (12 atoms, 192 k-points, 48-point k-mesh for the optics, 201 bands, k·p interpolation between the k-points): 2.3 min on 4 vCPUs (Intel Xeon)."]}}